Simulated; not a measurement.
{"formula": "HfZr2N", "space_group": "Immm", "property": "electric field gradients and quadrupole couplings", "method": {"name": "r²SCAN", "program": "dft", "known_error": "In our tests on 74 crystals, 83 quadrupole couplings of various elements lay typically 10% from the measured ones, and within 25% four times in five, though small ones can be far off."}, "notes": ["The gradients are for atoms at rest. Vzz is the tensor's principal value of largest size. A coupling is the size of eQVzz/h, for the isotope's tabulated quadrupole moment Q (Stone, IAEA, INDC(NDS)-0833, 2021).", "Spin–orbit coupling is left out, which can move the gradients at and beside Hf. In our tests it moved some heavy elements' by next to nothing, and Bi's in Bi₂Se₃ by over half."], "caution": "Some of these results are doubtful; see the notes after them.", "structure": {"cell": {"a": 3.35, "b": 4.384, "c": 9.868}, "sites": [["Hf", "2a", 0, 0, 0], ["Zr", "4i", 0, 0, 0.3449], ["N", "2d", 0.5, 0, 0.5]], "relaxed_in": "r²SCAN", "starting_structure": "a calculated one from the Alexandria database"}, "values": {"sites": {"Hf": {"Vzz_1e21_V_per_m2": -28.8, "asymmetry": 0.5, "isotope": "177Hf", "quadrupole_coupling_size_MHz": 2350, "highest_NQR_line_MHz": 490}, "Zr": {"Vzz_1e21_V_per_m2": 6.89, "asymmetry": 0.42, "isotope": "91Zr", "quadrupole_coupling_size_MHz": 29.3, "highest_NQR_line_MHz": 8.51}, "N": {"Vzz_1e21_V_per_m2": -1.69, "asymmetry": 0.21, "Vzz_axis": "along b (towards a neighbouring Hf)", "isotope": "14N", "quadrupole_coupling_size_MHz": 0.835, "highest_NQR_line_MHz": 0.671}}}, "ground_state": {"method": "r²SCAN", "program": "dft", "energy_above_hull_meV_per_atom": 31, "magnetic_order": "none"}, "notes_on_the_results": {"notes": ["By Löwdin's projections, N's p orbital along the axis of Vzz holds 1.44 electrons, and the two across it 1.38 each on average. These counts move charge from anions to cations, so they compare only between sites with like neighbours, and to about 0.03 electron. In our tests an imbalance of under 0.2 electron followed the gradient poorly.", "At Hf and Zr, a coarser mesh of k-points may change the gradient by up to a quarter, or by 0.04 × 10²¹ V/m² where it is small.", "The remaining notes are on the crystal's structure and ground state.", "Another structure of this formula, one from Alexandria in space group Cmc2_1, lies 15 meV per atom below the crystal."]}, "run_times": {"this_property": ["r²SCAN single point with electric field gradients, 2 runs (4 atoms): 12 s (6,000 k-points) and 25 s (14,580 k-points) on 16 vCPUs (AMD EPYC).", "r²SCAN single point (4 atoms, 3,000 k-points): 35 s on 4 vCPUs (AMD EPYC).", "Together these used 12 vCPU-minutes."]}}